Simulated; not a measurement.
{"formula": "RbNdSe2", "space_group": "R-3m", "property": "orbital make-up of the electronic states", "method": {"name": "r²SCAN+rVV10, with Löwdin's projections of the states", "program": "our DFT code", "known_error": "In our tests on 61 crystals, our DFT code and VASP agreed within 0.05 eV on a centre and 1 point on a share nine times in ten, but another choice of orbitals often changes a share by 10 to 60% of itself, and typically moves a centre by 0.1 eV, or by 0.3 for an early metal's d and 0.7 for a metal's p."}, "notes": ["Our DFT code projects the states on free atoms' orbitals, made orthogonal by Löwdin's method, and our own script averages over energy, so counts and shares are approximate.", "A shell's centre is the mean energy of the middle 80% of its filled states, over all its element's atoms, and its marks are the means around their 10% and 90% points. Its count includes its share of the bonds, so a formally empty shell has one too.", "Energies are from the valence-band top, and states are counted down to −17 eV. A shell may have gaps between its marks, so its centre is a mean and needn't be a level. Weight in a distant band can pull a mark far out, and the centre too.", "The shares of the highest filled and the lowest empty state are means over any states that are degenerate with them. Those within 0.3 eV can differ, since a flatter band nearby can outweigh that state.", "The rest of the states lies in shells that aren't named, such as most elements' outer s, or in no orbital, as between the atoms. Most metals' empty p shells aren't projected on, so their neighbours' counts and shares take in part of that weight.", "The d shell of Nd is wide enough to take in part of the neighbours' states, so its weight in the filled states can be too high.", "These states are calculated without spin–orbit coupling, which would split Rb 4p and Se 4p.", "The remaining notes are on the crystal's structure and ground state.", "Nd is calculated as trivalent, with its 4f electrons held in the core, so their moment and levels are left out. Its PAW file is pslibrary's, regenerated with an added f projector that was set by agreement with VASP.", "The gap in r²SCAN+rVV10 is usually too narrow, but the 4f levels that are left out, above all Pr's and Tb's, can really lie inside a wide gap, and make the real one narrower still."], "structure": {"cell": {"a": 4.335, "c": 23.738}, "sites": [["Rb", "3a", 0, 0, 0], ["Nd", "3b", 0, 0, 0.5], ["Se", "6c", 0, 0, 0.2346]], "relaxed_in": "r²SCAN+rVV10", "starting_structure": "a measured one from the Crystallography Open Database"}, "values": {"filled_shells": {"Rb 4p": {"electrons_per_atom": 6.0, "centre_eV": -10.3, "lower_mark_eV": -10.7, "upper_mark_eV": -10.1}, "Nd 5d": {"electrons_per_atom": 1.8, "centre_eV": null, "lower_mark_eV": null, "upper_mark_eV": -1.0}, "Se 4p": {"electrons_per_atom": 4.9, "centre_eV": -1.33, "lower_mark_eV": -2.3, "upper_mark_eV": -0.5}}, "shares_within_0.3_eV_of_the_valence_band_top_percent": {"Se 4p": 95, "Nd 5d": 2, "the rest": 2}, "shares_within_0.3_eV_of_the_conduction_band_bottom_percent": {"Nd 5d": 76, "Se 4p": 8, "the rest": 16}, "shares_of_the_highest_filled_state_percent": {"Se 4p": 99, "the rest": 1}, "shares_of_the_lowest_empty_state_percent": {"Nd 5d": 76, "Se 4p": 7, "the rest": 17}}, "ground_state": {"method": "r²SCAN+rVV10", "program": "our DFT code", "energy_above_hull_meV_per_atom": 0, "magnetic_order_without_4f_moments": "none"}, "notes_on_the_results": {"notes": ["Part of Nd 5d lies far down, among the s bands, which pull its lower mark down to −9.6 eV, and can pull its centre too, which comes out at −2.26 eV, so neither is given as a value.", "The highest energy at which Rb 4p holds most of the states is −9.88 eV, and the next band begins 7.05 eV above that."]}, "run_times": {"this_property": ["Our DFT code, r²SCAN+rVV10 single point with density of states (4 atoms, 7×7×7 k-mesh, 15×15×15 k-mesh for the density of states): 11 s on 16 vCPUs (AMD EPYC)."]}}